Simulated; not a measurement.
{"formula": "BaCa2MgSi2O8", "space_group": "P-3", "property": "Seebeck coefficient against doping and temperature", "of": {"carriers": "holes"}, "method": {"name": "Boltzmann equation at a constant relaxation time, on HSE06's bands with spin–orbit coupling, as our own script fitted them to its levels and r²SCAN's", "program": "The DFT code and BoltzTraP2 26.3.1"}, "notes": ["BoltzTraP2 interpolated the bands from 84 k-points that symmetry leaves distinct, and misses further points near the edges by about 2 meV.", "Each mass is that of one parabolic band with as many holes and the same conductivity or Seebeck coefficient.", "The values without an axis are for grains of all orientations side by side.", "While one sign of carrier conducts, the coefficient depends on how the relaxation time changes with energy, and not on its length. The second set of values has scattering in proportion to the density of states, which in doped crystals missed measurements by more, nearly always falling short, and sometimes had the wrong sign.", "Doping only moves the Fermi level in the static crystal's bands, which is crude at 10²¹ per cm³. Phonon drag and polarons are left out, and whether the crystal can be so doped or so heated isn't calculated.", "The remaining notes are on the crystal's structure and ground state.", "The gap in r²SCAN is typically 20 to 30% too narrow, by our tests."], "caution": "Some of these results are doubtful; see the notes after them.", "values": {"net_doping_per_cm3": [1e+18, 1e+19, 1e+20, 1e+21], "seebeck_coefficient_microvolt_per_K": {"300 K": [772, 574, 377, 189], "600 K": [835, 637, 439, 241], "900 K": [868, 670, 472, 274]}, "seebeck_coefficient_with_scattering_by_density_of_states_microvolt_per_K": {"300 K": [699, 501, 307, 143], "600 K": [806, 608, 410, 219], "900 K": [851, 653, 455, 259]}, "seebeck_coefficient_by_axis_microvolt_per_K": {"a": {"300 K": [764, 566, 370, 187], "600 K": [850, 652, 454, 258], "900 K": [891, 693, 495, 298]}, "c": {"300 K": [776, 578, 380, 189], "600 K": [829, 630, 432, 233], "900 K": [856, 658, 460, 260]}}, "conductivity_over_relaxation_time_1e18_per_ohm_m_s": {"300 K": [0.0049, 0.049, 0.48, 4.4], "600 K": [0.0036, 0.036, 0.36, 3.5], "900 K": [0.003, 0.03, 0.3, 2.9]}, "conductivity_over_relaxation_time_by_axis_1e18_per_ohm_m_s": {"a": {"300 K": [0.0023, 0.023, 0.22, 2.0], "600 K": [0.0017, 0.017, 0.17, 1.7], "900 K": [0.0015, 0.015, 0.15, 1.5]}, "c": {"300 K": [0.01, 0.1, 1.0, 9.4], "600 K": [0.0075, 0.075, 0.74, 7.1], "900 K": [0.0058, 0.058, 0.58, 5.6]}}, "fermi_level_below_the_valence_band_top_eV": {"300 K": [-0.17, -0.11, -0.05, 0.02], "600 K": [-0.4, -0.28, -0.16, -0.03], "900 K": [-0.64, -0.46, -0.28, -0.1]}, "conductivity_mass_in_electron_masses": {"300 K": [5.8, 5.8, 5.8, 6.3], "600 K": [7.7, 7.7, 7.8, 8.1], "900 K": [9.5, 9.5, 9.5, 9.8]}, "seebeck_mass_in_electron_masses": {"300 K": [8.7, 8.7, 8.7, 8.7], "600 K": [7.1, 7.1, 7.0, 6.8], "900 K": [6.1, 6.1, 6.1, 5.9]}, "highest_power_factor_over_relaxation_time_1e10_W_per_m_K2_s": {"300 K": 16, "600 K": 20, "900 K": 21}, "doping_at_that_power_factor_per_cm3": {"300 K": 1e+21, "600 K": 1e+21, "900 K": 1e+21}, "seebeck_coefficient_at_that_power_factor_microvolt_per_K": {"300 K": 189, "600 K": 241, "900 K": 274}, "gap_of_these_bands_eV": 6.93}, "structure": {"cell": {"a": 5.425, "c": 6.8}, "sites": [["Ba", "1a", 0, 0, 0], ["Ca", "2d", "1/3", "2/3", 0.3407], ["Mg", "1b", 0, 0, 0.5], ["Si", "2d", "1/3", "2/3", 0.7727], ["O", "2d", "1/3", "2/3", 0.0085], ["O", "6g", 0.1163, 0.3544, 0.6752]], "relaxed_in": "r²SCAN", "starting_structure": "a measured one from the Crystallography Open Database"}, "ground_state": {"method": "r²SCAN", "program": "dft", "energy_above_hull_meV_per_atom": 0, "magnetic_order": "none"}, "notes_on_the_results": {"notes": ["The holes are so heavy that they may hop rather than move in bands, which the calculation assumes.", "The bands are r²SCAN's, corrected by a fit to HSE06's own levels at 54 k-points. Near the edges the fit misses a point that is left out of it by about 2 meV, on average.", "The bands have a gap of 6.93 eV, against a gap of 6.02 eV in r²SCAN with spin–orbit coupling.", "Within 0.3 eV of their top, the valence bands have maxima at a point near k = (0.33, 0.33, 0.05) (2 valleys), at a point near k = (0, 0, 0.22) (2 valleys, 0.12 eV lower), at M (3 valleys, 0.19 eV lower) and at a point near k = (0.21, −0.17, 0.13) (6 valleys, 0.29 eV lower). Here k is in the reciprocal axes of the conventional cell. Valleys with a barrier of under 15 meV between them count as one.", "The highest power factor is sought among the dopings of 10¹⁷ to 10²¹ per cm³ that give the coefficient the carriers' own sign, and leave the Fermi level within 0.5 eV of the gap. At 300, 600 and 900 K it is still rising at one of those limits.", "The remaining notes are on the crystal's structure and ground state.", "Learned potentials relaxed some other structures of this formula and put them higher, and DFT didn't calculate them, so one may still be lower."], "on_the_method": {"known_error": "In our only tests with gaps over 1 eV in r²SCAN, on three oxides and TiCoSb, whose gaps reach 2.2 eV, it fell short of all 14 measured coefficients, typically by a third."}}, "run_times": {"this_property": ["r²SCAN+SOC single point with band energies, 6 runs (14 atoms, 72 k-points): from 8 s (bands at 5 k-points) to 25 s (bands at 49 k-points) on 16 vCPUs (AMD EPYC), summing to 78 s.", "Gaussian-process model of a hybrid's correction to the bands, 3 runs: 1 to 2 s each on 4 vCPUs (AMD EPYC), summing to 4 s.", "HSE06+SOC single point with band energies, 2 runs (14 atoms, 18 k-points, light settings): 97 s (bands at 20 k-points) and 1.8 min (bands at 28 k-points) on 16 vCPUs (AMD EPYC).", "BoltzTraP2, band interpolation and Boltzmann transport (14 atoms, 12 bands, 84 irreducible k-points): 6 s on 4 vCPUs (AMD EPYC).", "BoltzTraP2, band interpolation and search for valleys (14 atoms, 12 bands, 84 irreducible k-points): 3 s on 4 vCPUs (AMD EPYC).", "Together these used 76 vCPU-minutes."]}}